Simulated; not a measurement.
{"formula": "CsCoC4O4", "space_group": "I-4", "property": "elastic stiffness", "method": {"name": "r²SCAN, from the stresses under strains of about 1% with the atoms relaxed, at 0 K", "program": "dft", "known_error": "In our tests of r²SCAN on semiconductors and insulators without moments, the bulk modulus was typically 6% from the measured one (167 crystals), and the shear modulus 4%, mostly too high (57)."}, "notes": ["The constants are the independent ones, in Voigt's notation, with x along a and y in the plane of a and b.", "The first three moduli are a polycrystal's, as Hill's means of Reuss's and Voigt's bounds, and they give the sound speeds and the Debye temperature. The hydrostatic bulk modulus is a single crystal's, in the limit of zero pressure. The minimum conductivity is Cahill's estimate of what vibrations alone would carry in the same solid fully disordered, at high temperature, and isn't the crystal's.", "An elastically stable crystal can still have unstable vibrations.", "The remaining notes are on the crystal's structure and ground state.", "The gap in r²SCAN is typically 20 to 30% too narrow, by our tests."], "values": {"bulk_modulus_GPa": 11.4, "shear_modulus_GPa": 4.5, "young_modulus_GPa": 11.9, "poisson_ratio": 0.33, "elastically_stable": true, "elastic_constants_GPa": {"C11": 15.9, "C12": 8.9, "C13": 9.0, "C33": 17.4, "C44": 5.0, "C66": 5.3, "C16": 0.1}, "density_g_per_cm3": 2.72, "hydrostatic_bulk_modulus_GPa": 11.4, "bulk_modulus_bounds_GPa": [11.4, 11.4], "shear_modulus_bounds_GPa": [4.5, 4.5], "universal_anisotropy_index": 0.09, "bulk_over_shear_modulus": 2.53, "young_moduli_along_x_y_z_GPa": [9.6, 9.6, 10.9], "linear_compressibilities_along_x_y_z_per_TPa": [31.2, 31.2, 25.2], "longitudinal_sound_speed_km_per_s": 2.53, "transverse_sound_speed_km_per_s": 1.29, "mean_sound_speed_km_per_s": 1.44, "debye_temperature_K": 162, "minimum_lattice_thermal_conductivity_W_per_m_K": 0.41}, "structure": {"cell": {"a": 8.337, "c": 5.336}, "sites": [["Cs", "2a", 0, 0, 0], ["Co", "2c", 0, 0.5, 0.25], ["C", "8g", 0.0634, 0.3455, 0.445], ["O", "8g", 0.1054, 0.2431, 0.5771]], "relaxed_in": "r²SCAN", "starting_structure": "a calculated one from the Materials Project"}, "ground_state": {"method": "r²SCAN", "program": "dft", "energy_above_hull_meV_per_atom": 239, "magnetic_order": "none"}, "run_times": {"this_property": ["r²SCAN relaxation in a fixed cell for the elastic constants, 4 runs (10 atoms, 96 k-points): from 9 s (5 steps) to 14 s (6 steps) on 16 vCPUs (AMD EPYC), summing to 44 s.", "r²SCAN relaxation in a fixed cell for the elastic constants (10 atoms, 96 k-points, 1 step): 8 s on 4 vCPUs (Intel Xeon).", "Together these used 12 vCPU-minutes."]}}